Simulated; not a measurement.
{"material": "amorphous Ge₂₂Se₆₆S₇Te₅", "family": "selector and phase-change alloys", "design": {"base": "Se", "second": "Te", "second_percent": 5, "third": "Ge", "third_percent": 22, "fourth": "S", "fourth_percent": 7}, "nominal_atomic_percent": {"Ge": 22.0, "S": 7.0, "Se": 66.0, "Te": 5.0}, "method": "One cell of this glass, which learned potentials quenched from the melt and DFT then relaxed. One cell's values scatter about the glass's. The melts were cooled under a load, which was chosen to bring six trial glasses near their measured densities. So fast a quench leaves more disorder than a real glass has, and the composition may really crystallise or unmix. VASP then calculated the cells in r²SCAN+rVV10 at one k-point, without spin. A cell counts as relaxed if no force is over 0.15 eV/Å. A learned potential proposes how the ions follow a strain or a field, and directions in which it slides are pinned. That can leave one cell's modulus a fifth too high. The moduli are Voigt's averages, an upper bound. Neighbours are counted within 0.4 Å of the sum of their covalent radii but not across four-membered rings, and their means are over the atoms. The mean bond length averages each kind of bond's median. The formation energy is from the elements' crystals and molecules, whose runs had their own cutoff and k-meshes, with no correction. The electrons' responses are plain r²SCAN's. The spectrum is of independent electrons on a finer mesh, with the empty bands raised by HSE06's shift. Tauc's line is fitted where α is 100,000 to 400,000 per cm. The index is at 1550 nm, from that spectrum alone. The index leaves out the defects' absorption, below the Tauc gap or under 0.25 eV in r²SCAN. A nearly gapless cell's index can be a fifth from the others'.", "check_against_measurements": {"summary": "Against measurements on chalcogenide films and glasses, this method's mean error, and its root-mean-square error in a change, were: density 3% low and 4% (32 cases, and 1 with no value); Young's modulus 14% low and 20% (32 cases); index 7% high and 11% (18 cases); dielectric constant κ 4% high and 24% (8 cases, and 2 with no value); Tauc gap 22% low and 29% (27 cases). Over amorphous materials of all sorts, they were 1% high and 2% for 50 bond lengths, and 1% high and 13% for 53 coordination numbers. Between like materials the Tauc gap did no better than predicting no change. There were too few cases to judge dielectric constant κ. No formation energy or thermal conductivity was compared.", "properties": {"density": {"bar": "met", "least_change_taken_as_resolved": "10%"}, "Young's modulus": {"bar": "missed, with an error in a change of 20%, against a bar of 13% and 44% for predicting no change", "least_change_taken_as_resolved": "22%"}, "refractive index": {"bar": "missed, with an error in a change of 11%, against a bar of 3.5% and 22% for predicting no change", "least_change_taken_as_resolved": "13%"}, "mean bond length": {"bar": "missed, with an error in a change of 2.7% among films, against a bar of 2% and 22% for predicting no change", "least_change_taken_as_resolved": "4%"}, "mean coordination number": {"bar": "missed, with an error in a change of 13% (15% among films), against a bar of 10% and 69% for predicting no change", "least_change_taken_as_resolved": "17%"}}, "failed": {"Tauc gap, between like materials": "an error in a change of 29%, against a bar of 9% and 24% for predicting no change"}}, "doubts": ["Its gap in r²SCAN is under 0.25 eV on the spectrum's finer mesh, and defect levels often inflate such a cell's ε∞, which here is 6.6."], "atoms_in_the_cell": {"Ge": 22, "S": 7, "Se": 66, "Te": 5}, "density_g_per_cm3": 4.255, "youngs_modulus_gpa": 15.782, "mean_coordination": 2.44, "mean_bond_length_angstrom": 2.377, "formation_energy_ev_per_atom": -0.13, "static_dielectric_constant": 9.281, "refractive_index": 2.572, "tauc_gap_ev": 1.58, "bulk_modulus_gpa": 12.58, "shear_modulus_gpa": 6.113, "electronic_dielectric_constant": 6.623, "hse06_gap_between_levels_at_gamma_ev": 0.623, "failures": [], "structure_from_the_learned_potential": {"cubic_cell_side_angstrom": 14.392, "positions_angstrom": {"Ge": [[4.944, 2.786, 0.834], [11.302, 4.265, 3.331], [0.423, 11.34, 6.702], [12.841, 2.64, 9.441], [9.249, 11.286, 1.859], [1.318, 5.144, 14.234], [6.104, 4.267, 8.328], [3.63, 5.813, 2.529], [13.035, 5.759, 0.855], [8.748, 13.15, 5.435], [7.108, 1.642, 11.141], [8.962, 1.816, 4.243], [0.175, 4.218, 7.498], [10.677, 1.349, 11.125], [6.859, 11.117, 13.963], [11.785, 7.382, 5.504], [2.674, 12.555, 4.429], [11.742, 0.888, 2.18], [10.421, 10.523, 12.902], [7.35, 10.37, 7.475], [4.945, 14.11, 13.353], [3.83, 10.668, 7.093]], "S": [[7.013, 0.454, 13.012], [1.049, 11.064, 4.578], [3.832, 12.752, 6.322], [9.938, 0.605, 5.828], [7.527, 12.515, 1.181], [0.201, 4.334, 1.602], [12.522, 2.427, 3.588]], "Se": [[6.447, 9.155, 0.876], [1.802, 0.362, 4.145], [12.489, 3.166, 7.149], [13.342, 7.872, 1.929], [4.573, 9.088, 5.474], [12.768, 9.383, 4.713], [7.241, 3.356, 1.075], [0.491, 14.21, 2.296], [10.68, 8.136, 13.141], [14.312, 13.243, 12.489], [1.738, 13.98, 13.763], [12.452, 1.219, 14.292], [14.156, 9.08, 14.377], [1.812, 13.526, 9.276], [12.391, 0.357, 9.825], [12.935, 5.681, 4.317], [9.38, 0.903, 2.104], [8.252, 11.067, 12.079], [12.537, 10.705, 6.657], [9.263, 4.135, 4.522], [0.26, 13.563, 7.537], [5.872, 6.494, 2.997], [8.804, 12.23, 7.624], [4.142, 5.053, 9.411], [10.468, 0.369, 13.268], [1.043, 11.961, 10.874], [2.925, 9.845, 1.915], [12.243, 6.982, 7.81], [3.015, 5.588, 6.086], [5.424, 10.706, 8.841], [4.748, 11.753, 13.154], [13.828, 5.978, 13.032], [0.646, 3.452, 9.703], [0.855, 10.797, 0.989], [11.627, 11.377, 11.079], [5.846, 1.991, 7.676], [4.809, 7.331, 9.276], [6.516, 5.727, 6.459], [9.444, 7.646, 5.059], [1.892, 3.533, 5.994], [8.147, 4.509, 9.598], [4.507, 0.462, 1.173], [2.183, 3.307, 13.027], [1.798, 9.921, 8.04], [6.719, 10.027, 5.192], [6.614, 1.619, 4.508], [3.925, 11.853, 2.485], [6.63, 13.654, 4.48], [8.595, 8.729, 8.748], [0.143, 6.631, 7.398], [2.228, 6.761, 4.199], [11.467, 7.718, 10.965], [7.668, 3.888, 11.815], [3.139, 0.402, 11.979], [11.356, 3.614, 11.023], [4.456, 3.737, 13.099], [2.911, 6.804, 0.489], [10.825, 4.942, 1.129], [9.938, 11.531, 4.125], [8.714, 8.953, 1.517], [8.815, 0.712, 9.822], [5.065, 1.599, 9.901], [3.469, 3.451, 2.579], [1.247, 7.32, 10.578], [12.821, 13.365, 3.111], [11.175, 11.594, 0.523]], "Te": [[2.483, 8.812, 12.111], [6.886, 5.854, 0.756], [8.812, 6.624, 7.327], [5.086, 7.903, 11.703], [13.402, 9.399, 10.741]]}}, "structure_relaxed_by_dft": {"cubic_cell_side_angstrom": 14.413, "positions_angstrom": {"Ge": [[4.938, 2.793, 0.809], [11.32, 4.312, 3.382], [0.42, 11.312, 6.638], [12.804, 2.94, 9.723], [9.253, 11.279, 1.87], [1.308, 5.145, 14.31], [6.173, 4.268, 8.342], [3.635, 5.807, 2.535], [13.042, 5.787, 0.869], [8.614, 13.217, 5.42], [7.154, 1.562, 11.078], [8.982, 1.842, 4.204], [14.405, 4.448, 7.585], [10.748, 1.396, 11.346], [6.899, 11.142, 13.975], [11.74, 7.5, 5.409], [2.704, 12.526, 4.399], [11.802, 0.932, 2.232], [10.532, 10.484, 12.958], [7.326, 10.358, 7.36], [4.923, 14.137, 13.358], [3.816, 10.602, 7.038]], "S": [[6.989, 0.509, 13.033], [1.051, 11.052, 4.502], [3.815, 12.713, 6.342], [9.877, 0.601, 5.825], [7.586, 12.561, 1.16], [0.168, 4.339, 1.658], [12.537, 2.467, 3.679]], "Se": [[6.433, 9.215, 0.913], [1.858, 0.338, 4.127], [12.259, 3.47, 7.451], [13.407, 7.883, 1.974], [4.569, 9.065, 5.377], [12.608, 9.533, 4.544], [7.238, 3.406, 1.027], [0.501, 14.247, 2.293], [10.766, 8.091, 13.186], [0.002, 12.825, 12.459], [1.75, 13.854, 13.705], [12.589, 1.069, 14.377], [14.209, 9.118, 0.03], [1.747, 13.557, 9.24], [12.655, 0.626, 10.168], [12.946, 5.719, 4.407], [9.44, 0.957, 2.057], [8.354, 11.043, 12.133], [12.517, 10.819, 6.527], [9.256, 4.159, 4.54], [0.102, 13.464, 7.586], [5.878, 6.516, 3.008], [8.601, 12.341, 7.634], [4.201, 5.037, 9.407], [10.608, 0.204, 13.391], [1.296, 11.803, 10.804], [3.083, 9.784, 1.902], [12.196, 7.374, 7.754], [2.925, 5.504, 6.089], [5.431, 10.528, 8.79], [4.783, 11.773, 13.163], [13.874, 6.031, 13.079], [0.555, 3.868, 9.834], [1.001, 10.764, 1.039], [11.751, 11.309, 11.129], [5.981, 1.995, 7.606], [4.877, 7.325, 9.244], [6.498, 5.732, 6.425], [9.385, 7.583, 4.882], [1.606, 3.554, 6.077], [8.248, 4.474, 9.556], [4.502, 0.465, 1.165], [2.109, 3.25, 13.143], [1.776, 9.847, 7.975], [6.681, 10.065, 5.076], [6.622, 1.728, 4.423], [3.984, 11.851, 2.472], [6.562, 13.791, 4.357], [8.715, 8.706, 8.532], [0.031, 6.858, 7.348], [2.174, 6.696, 4.199], [11.555, 7.67, 11.005], [7.589, 3.838, 11.734], [3.104, 0.401, 11.984], [11.252, 3.72, 11.362], [4.38, 3.727, 13.098], [2.94, 6.806, 0.484], [10.816, 4.98, 1.191], [9.793, 11.532, 4.198], [8.714, 8.954, 1.486], [8.997, 0.679, 9.911], [5.172, 1.38, 9.775], [3.498, 3.441, 2.605], [1.314, 7.209, 10.749], [12.867, 13.427, 3.19], [11.252, 11.507, 0.617]], "Te": [[2.603, 8.831, 12.172], [6.808, 5.894, 0.723], [8.804, 6.567, 7.156], [5.176, 7.885, 11.692], [13.556, 9.257, 10.802]]}}, "run_times": ["melt and quench on a learned NEP in LAMMPS, and an anneal on PET-MAD-S 1.6, 6 runs (100 atoms): 722 to 1,755 s each on 4 vCPUs (AMD EPYC, Intel Xeon).", "r²SCAN+rVV10 relaxation in VASP, 6 runs (100 atoms): 375 to 1,926 s each on 16 vCPUs (AMD EPYC, Intel Xeon).", "r²SCAN response to a field in VASP, 3 runs (100 atoms): 1,198 to 2,534 s each on 16 vCPUs (AMD EPYC, Intel Xeon).", "r²SCAN+rVV10 force constants in VASP, 3 runs (100 atoms): 654 to 1,152 s each on 16 vCPUs (AMD EPYC, Intel Xeon).", "r²SCAN+rVV10 elastic constants in VASP, 6 runs (100 atoms): 1,204 to 1,800 s each on 16 vCPUs (AMD EPYC).", "HSE06 levels in VASP, 4 runs (100 atoms): 171 to 245 s each on 16 vCPUs (AMD EPYC).", "r²SCAN optical spectrum in VASP, 4 runs (100 atoms): 546 to 782 s each on 16 vCPUs (AMD EPYC, Intel Xeon).", "r²SCAN response to a field in VASP, with no result: 11,176 s on 16 vCPUs (AMD EPYC)."]}